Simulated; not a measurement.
{"formula": "Sr2SnO4", "space_group": "Cmce", "property": "doping limits", "method": {"name": "r²SCAN supercells of the charged native defects, at one k-point, corrected for their size, and set against HSE06's band edges", "program": "VASP 6.6.1, with our DFT code for the band edges and the permittivity, and pydefect 0.10.1 for the correction", "known_error": "Where two crystals' limits differed by 0.75 eV or more, the one with the lower value had reached the higher measured carrier density in 26 of 26 p-type pairs, mostly against three oxides, and 36 of 47 n-type ones, and in wide gaps the limits can be too hopeful by 0.7 eV or more."}, "notes": ["The limits are from vacancies of Sr, Sn and O; interstitial Sr, Sn and O; the antisites O on Sr, O on Sn, Sr on O, Sn on O, Sn on Sr and Sr on Sn. Net charges are in brackets, with any spin. With its electrons paired, each is taken at its usual charges, or, if it has none, at growing charges of both signs, up to one that is too great for it, and beyond 4 only as far as its ions' full charges lead. Unpaired electrons are tried where one of those states has a level for them. A listed state needn't be the defect's stable one anywhere in the gap, and at a high charge may include carriers that the host traps beside it. The supercell has 84 atoms, and its images lie 11.6 Å apart. There, at one mean-value k-point, away from Γ, VASP relaxed 94 defect structures with PBEsol, and then, with r²SCAN, each defect's best at each charge that it held. A relaxation stops, often at its first step in the second functional, once it is predicted to gain under 4 meV more in the first or 8 meV in the second, and that gain is counted. One that runs out of steps may have up to 50 meV left. The size correction (after Kumagai and Oba) uses a static permittivity of 11 to 28 by axis.", "A limit is the Fermi level at which the first of these native defects costs nothing, and says nothing of whether a dopant dissolves or is shallow.", "The remaining notes are on the crystal's structure and ground state.", "The gap in r²SCAN is typically 20 to 30% too narrow, by our tests."], "caution": "Some of these results are doubtful; see the notes after them.", "values": {"host_band_gap_eV": 4.61, "p_type_limit_above_valence_band_eV": 1.06, "n_type_limit_below_conduction_band_eV": 0.21, "growth_for_these_limits": "the best for each doping"}, "structure": {"cell": {"a": 5.719, "b": 12.534, "c": 5.806}, "sites": [["Sr", "8f", 0, 0.1469, 0.4873], ["Sn", "4a", 0, 0, 0], ["O", "8e", 0.25, 0.4834, 0.25], ["O", "8f", 0, 0.1628, 0.0466]], "relaxed_in": "r²SCAN", "starting_structure": "a calculated one from the Materials Project"}, "ground_state": {"method": "r²SCAN", "program": "our DFT code", "energy_above_hull_meV_per_atom": 0, "magnetic_order": "none"}, "notes_on_the_results": {"notes": ["Aligned by the mean electrostatic potential, HSE06's valence-band top lies 0.77 eV below r²SCAN's, and its conduction-band bottom 0.15 eV above r²SCAN's, whose gap is 3.68 eV with the supercell's settings. These values leave out spin–orbit coupling, which hardly changes the ground state's gap. The chemical potentials are bounded by the crystal's competing phases, calculated in our DFT code with r²SCAN at 0 K, and by O₂ at 1000 K and 1 bar, with free energies from CODATA and the NIST-JANAF tables. Any lower form of its own formula is ignored.", "p-type limit: 1.06 eV, counted from the valence-band top into the gap. With the Fermi level there, the O vacancy (2+) costs nothing. This is in the growth that favours p-type doping most, with chemical potentials, counted from the elements at 0 K, of −4.85 eV for Sr, −4.39 eV for Sn and −1.10 eV for O, in equilibrium with O₂ gas at 1000 K and 1 bar and solid SrO from the Materials Project.", "In that growth, with the Fermi level at the valence-band top, the formation energies, in the order in which the donors would pin it, are −2.11 eV for the O vacancy (2+), −1.71 eV for interstitial Sn (4+), −0.83 eV for Sn on Sr (2+), −1.42 eV for Sr on O (4+), −0.42 eV for interstitial Sr (2+), −0.27 eV for Sn on O (5+, spin 1/2), 0.81 eV for Sn on O (4+), 1.15 eV for Sr on O (3+, spin 1/2), 1.19 eV for interstitial Sn (3+, spin 1/2), 0.96 eV for the O vacancy (+, spin 1/2), 3.63 eV for Sn on O (3+, spin 1/2), 3.26 eV for interstitial Sn (2+), 3.41 eV for O on Sr (2+), 3.84 eV for Sr on O (2+), 1.94 eV for Sn on Sr (+, spin 1/2), 5.56 eV for O on Sn (2+, spin 1), 6.56 eV for Sn on O (2+), 3.69 eV for O on Sr (+, spin 1/2), 6.47 eV for O on Sn (+, spin 1/2) and 9.50 eV for Sn on O (+, spin 1/2). For Sn on O (6+) there is only a rough estimate from PBEsol, by which it would pin the Fermi level later. Around the O vacancy (2+), its nearest Sn (at first 2.06 Å away) moves about 0.1 Å outwards, and its nearest Sr (at first 2.41 Å away) moves about 0.15 Å outwards.", "n-type limit: 0.21 eV, counted from the conduction-band bottom into the gap. With the Fermi level there, the Sr vacancy (2−) costs nothing. This is in the growth that favours n-type doping most, with chemical potentials, counted from the elements at 0 K, of −2.66 eV for Sr, 0.00 eV for Sn and −3.29 eV for O, in equilibrium with elemental Sn and solid SrO from the Materials Project.", "In that growth, with the Fermi level at the conduction-band bottom, the formation energies, in the order in which the acceptors would pin it, are −0.42 eV for the Sr vacancy (2−), −0.47 eV for the Sn vacancy (4−), 0.15 eV for Sr on Sn (2−), 0.52 eV for interstitial O (2−), 1.21 eV for O on Sr (4−), 1.93 eV for the Sn vacancy (3−, spin 1/2), 2.67 eV for O on Sn (4−), 2.67 eV for O on Sr (3−, spin 1/2), 3.37 eV for O on Sr (2−), 5.14 eV for O on Sn (3−, spin 1/2), 2.29 eV for interstitial O (−, spin 1/2), 5.04 eV for Sn on O (2−), 3.04 eV for Sr on Sn (−, spin 1/2), 3.77 eV for the Sr vacancy (−, spin 1/2), 8.22 eV for O on Sn (2−), 5.31 eV for Sn on O (−, spin 1/2), 5.88 eV for O on Sr (−, spin 1/2) and 10.96 eV for O on Sn (−, spin 1/2). For O on Sn (6−) there is only a rough estimate from PBEsol, by which it would pin the Fermi level later. Around the Sr vacancy (2−), its 8 nearest O (at first 2.41 to 2.87 Å away) move by 0.1 to 0.3 Å outwards.", "HSE06 often falls short in a gap this wide. DD-RSH-CAM, a hybrid whose exact exchange follows the crystal's screening in r²SCAN, puts the band edges 6.1 eV apart, by our DFT code and without spin–orbit coupling. In oxides that is often 0.5 eV or more too wide. With its edges in place of HSE06's, the same defects would give a p-type limit of 2.14 eV and an n-type limit of 0.65 eV. In our tests on four oxides and nitrides, published n-type limits lay within about 0.2 eV of DD-RSH-CAM's, and three p-type ones between the two hybrids'.", "O on Sr (4+), O on Sr (3+), O on Sn (4+) and O on Sn (3+) are left out, since each doesn't hold that charge here, and takes electrons from the valence band or from distant atoms. Sr on O (2−), Sr on O (−), Sn on O (4−) and Sn on O (3−) are left out, since each doesn't hold that charge here, and gives electrons to the conduction band or to distant atoms. Whether a defect holds a charge was tested only in PBEsol or r²SCAN, so a state that is left out might be held with the Fermi level between r²SCAN's band edge and HSE06's. One of the runs for O on Sn (3−, spin 1/2) gave no usable energy, so a cheaper form may have been missed. A hole or an electron in a wide orbital that is made of a band's own states is taken to move with that band's edge from r²SCAN to HSE06. The formation energies above include that change, which is 0.77 eV for the Sr vacancy (−, spin 1/2).", "Another form of this crystal is 1 meV per atom lower, so this one may be unstable to a distortion that this supercell can't hold."]}, "run_times": {"this_property": ["Our DFT code, r²SCAN single point (14 atoms, 48 k-points): 7 s on 4 vCPUs (AMD EPYC).", "Our DFT code, HSE06 single point with band energies (14 atoms, 36 k-points, bands at 1 k-point): 25 s on 16 vCPUs (AMD EPYC).", "Our DFT code, r²SCAN single point with band energies (14 atoms, 90 k-points, bands at 4 k-points): 12 s on 4 vCPUs (AMD EPYC).", "Our DFT code, r²SCAN DFPT Γ-point phonons, permittivity and Born charges with their ground state (14 atoms, 48 k-points, further k-points of its own for the field's response): 28 s on 16 vCPUs (AMD EPYC).", "pydefect, finite-size charge corrections, 132 runs: 2 to 4 s each on 4 vCPUs, summing to 5.5 min.", "Our DFT code, r²SCAN DFPT permittivity and Born charges with their ground state (14 atoms, 48 k-points, further k-points of its own for the field's response): 14 s on 16 vCPUs (AMD EPYC).", "Our DFT code, RPA@r²SCAN dielectric matrix at one q-point with its ground state (14 atoms, 4 k-points, 868 empty bands, 150 eV screening cutoff): 17 s on 16 vCPUs (AMD EPYC).", "Our DFT code, DD-RSH-CAM single point (14 atoms, 36 k-points): 32 s on 16 vCPUs (AMD EPYC).", "Our DFT code, DD-RSH-CAM's screened stand-in single point with band energies (14 atoms, 36 k-points, bands at 1 k-point): 29 s on 16 vCPUs (AMD EPYC).", "Its runs, timed or not, include those on the perfect crystal, and any on an element, but not those behind its hull of competing phases."]}}